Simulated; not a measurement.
{"defect": "a vacancy of O", "place": "2.7 Å into the amorphous SiO₂ from interface 1, squeezed Si(001) under SiO₂", "stack": "SiO₂ on squeezed Si(001)", "series": ["the vacancy at site 204 in a stack of SiO₂ on Si(001) (model 3), and in stacks of the same bonding, by the stack's biaxial strain"], "model": "The clean cell has 208 atoms and is 10.7 × 10.7 Å in the plane. It repeats 18 Å of Si and 12 Å of amorphous SiO₂, with no vacuum. In the plane the Si is squeezed by 1.5% from r²SCAN's lattice constant (a = 5.444 Å), and the oxide with it. The film is one small, fully bonded network of about 2.2 g/cm³, which stands in for the glass. The channel's atoms with one, two and three bonds to O number 2, 5 and 2 at interface 1, and 2, 5 and 0 at interface 2. The cell has the bonds of a model of SiO₂ on Si(001). That is one of 48 networks that were annealed by switching bonds under a model of springs, with six H atoms on chosen sorts of site. The learned potential PET-MAD relaxed the lowest, and r²SCAN chose among eight for a low energy, a clean gap, a small field in the channel and a usual density. The cell was aged until 47 anneals and pushes with PET-MAD proposed nothing that r²SCAN put 0.01 eV lower. r²SCAN then relaxed its atoms and its period. A real interface has many local structures, and this is only one. The disorder of so small a cell leaves a built-in field of about 0.5 V/nm in the film, in HSE06, which shifts its levels with depth.", "method": "Plane-wave PAW DFT in our DFT code, with waves that fade out about a cutoff of 510 eV and end at 561, the one k-point (¼, ¼, ¼) and 0.01 eV of Gaussian smearing. The meta-GGA r²SCAN and the screened hybrid HSE06 each relaxed all the atoms, at a fixed lattice. The learned potential PET-MAD, which knows no charge, relaxed 48 starts near this site and proposed 12 forms. Rough neutral single points, and then the relaxed states' orbitals, suggested which charges could be stable with the Fermi level between about -1.6 and 2.5 eV on HSE06's scale below. No charge past ±4 was tried, nor past ±2 in a cell that differs from the clean one only by an O atom or an added H. r²SCAN relaxed the likeliest forms, and some that were built by rule, with the charge +2, 0 or −2. In each charge that it held, it also relaxed any new form among the lowest two that another learned potential found from those forms and 32 or more distortions. That search had two rounds, whose starts and forms are counted together, repeats included. The second had more and other distortions, and handed up to twice as many forms to r²SCAN. HSE06 relaxed the lowest of them and further starts, with the charge 0. Each charge's lowest state was then solved again, in every functional, with a free spin and a search for lower electronic states. A charge counts only if it stays at the defect. Its periodic images are removed by this study's own solution of Komsa and Pasquarello's model, with a Gaussian charge and a fitted dipole between layers of calculated permittivity, lined up at the far atoms. As a check, HSE06 relaxed each state again in a cell of twice the area, without that search. A layer's band edges are calculated apart, in the same functional on a k-mesh, and lined up by the potential at its inner atoms. They are the bulk material's, and lack a thin layer's confinement, though a monolayer's are those of the lone sheet. A crystal's have r²SCAN's shift from spin–orbit coupling, which nothing else has, and a glass's lie in the tails of its bands. No energy has vibrations or temperature.", "known_errors": "Against 10 measured levels of dangling bonds at Si and SiC under SiO₂, HSE06 was 0.58 eV off on average (28% of the gap). That failed our check, as it did no better between like cases than predicting no change. On Si its +1/0 levels were on average 0.31 eV too low (28%), and its 0/−1 levels 0.13 eV too high (12%). On SiC those of a C adatom over a second-layer C, which may not be the measured centre, were 2.01 eV too high (62%). Against 46 measured levels of main-group defects in bulk crystals, placed in the middle of such stacks' channels, HSE06 gave a value for 43, and was 0.13 eV off on average (7% of the gap). That missed our marks, but beat predicting no change between like cases. Against 24 measured levels of transition metals placed likewise, HSE06 was 0.18 eV off on average (13% of the gap). That passed our check. Against 9 measured levels in insulators, which are less surely assigned, HSE06 gave a value for 7, and was 0.54 eV off on average (8% of the insulator's calculated gap), mostly too low. That missed our marks, but beat predicting no change between like cases. Against 36 measured valence offsets at insulators, HSE06 was 0.73 eV off on average (36% of their size), mostly too low. That missed our marks, but beat predicting no change between like cases. HSE06's isotropic hyperfine couplings were a median of 22% from 9 measured ones. That missed our marks, but beat predicting no change between like cases. A 4×4 k-mesh moved r²SCAN's formation energies of seven defects by up to 0.03 eV (about 1%) in a stack on Si that is 12 Å wide, and a Si vacancy's by 0.18 eV (about 5%) in one of 11 Å. The search for forms had one round unless the method says two, and it can miss a lower one, above all in a glass. After one round, a harder search put some charge over 0.1 eV lower in r²SCAN in 18 of 70 random defects, by 0.55 eV on average (19% of those formation energies) and up to 1.3. After two, a third round did so in 8 of 50 others, by 0.47 eV on average (23% of those formation energies) and up to 1.0. A state with fewer than two unpaired electrons had our DFT code's light search for lower electronic states, and its standard one lowered none of 180 such states. In 139 defects, VASP's r²SCAN levels on the same structures differed by 0.02 eV on average (0.8% of the first layer's HSE06 gap).", "notes": ["Other charges were tried only in r²SCAN, which gave none that HSE06 took up. This cell can't show a shallow level.", "The defect may have further levels in its own layer's wider gap, since a charge whose orbital lies in the bands of Si can't be kept on it here."], "conventions": "Edges, levels and orbitals count from each functional's own valence edge of Si, where that layer comes nearest to the defect. A formation energy has the Fermi level there, and exchanges atoms with O₂ molecules. Atoms keep their numbers in the clean stack. The near atoms' places count from the defect's centre, with z across the layers. Each is at its periodic image nearest that, so a bond may cross the cell's edge. An IAO charge is an atom's charge in our DFT code's intrinsic atomic orbitals.", "the_site_in_the_clean_stack_in_HSE06": {"atoms": [{"atom": "O204", "bonds_angstrom": ["Si 1.612", "Si 1.613"], "bond_angles_degrees": [136.7], "iao_charge": -0.92}], "distances_between_its_neighbours_angstrom": [3.0]}, "band_edges_eV": {"HSE06": {"Si": {"valence": 0.0, "conduction": 0.95}, "amorphous SiO₂": {"valence": -3.69, "conduction": 3.78}}, "HISS": {"Si": {"valence": 0.0, "conduction": 1.23}, "amorphous SiO₂": {"valence": -4.19, "conduction": 4.35}}, "TASK": {"Si": {"valence": 0.0, "conduction": 0.8}, "amorphous SiO₂": {"valence": -3.52, "conduction": 4.98}}, "r²SCAN": {"Si": {"valence": 0.0, "conduction": 0.58}, "amorphous SiO₂": {"valence": -3.11, "conduction": 3.25}}, "G₀W₀ from HSE06, in the bulk crystal, on HSE06's scale, with no like correction to the defect's levels": {"known_error": "G₀W₀'s edges aren't shown to be better than the hybrids'. It has no vertex terms or vibrations, its gap of Si is 1.41 eV, or 26% over the 1.12 measured at room temperature, and a start from r²SCAN made seven crystals' gaps 6 to 15% narrower.", "Si": {"valence": -0.55, "conduction": 0.68}}}, "lowest held charges as the Fermi level rises through the gap of Si": {"HSE06": ["0"], "HISS": ["0"], "TASK": ["0"], "r²SCAN": ["0"]}, "charge_states": [{"charge": "0", "formation_energy_eV": {"HSE06": 5.36, "HISS": 5.8, "r²SCAN": 5.51}, "in_HSE06": {"net_spin_moment_mu_B": 0, "atoms": [{"atom": "Si134", "bonds_angstrom": {"O145": 1.612, "O192": 1.636, "O179": 1.638, "Si131": 2.389}, "bond_angles_degrees": [101.7, 104.8, 106.7, 106.9, 107.6, 128.0], "iao_charge": 1.4, "iao_charge_in_the_clean_stack": 1.84}, {"atom": "Si131", "bonds_angstrom": {"O190": 1.623, "O196": 1.631, "O191": 1.642, "Si134": 2.389}, "bond_angles_degrees": [94.3, 106.2, 107.8, 109.9, 118.7, 118.7], "iao_charge": 1.38, "iao_charge_in_the_clean_stack": 1.83}], "distances_across_the_defect_angstrom": {"Si134–Si131": 2.39}, "new_bonds_angstrom": {"Si131–Si134": 2.39}, "largest_move_of_a_host_atom_angstrom": {"within 5 Å": 0.58, "beyond": 0.25}, "included_correction_for_periodic_images_eV": 0.0, "near_atoms_angstrom": {"Si134": [-0.24, 1.04, 0.58], "Si131": [-0.43, -0.28, -1.41], "O145": [0.5, 0.66, 1.96], "O179": [-1.81, 1.32, 0.94], "O190": [0.93, -0.78, -2.14], "O192": [0.43, 2.47, 0.13], "O191": [-1.45, -1.56, -1.4], "O196": [-1.06, 0.93, -2.3], "O183": [2.71, -1.0, 1.03], "Si121": [0.46, -0.03, 3.41], "Si126": [2.09, -2.12, 2.03], "O166": [1.21, -3.21, 1.23], "O201": [-3.32, -1.68, 0.29], "O147": [1.24, -1.43, 3.22], "Si125": [-3.02, -2.0, -1.28], "Si138": [-0.25, 3.88, -0.32], "Si122": [-2.49, 2.78, 1.18]}}, "change of HSE06's formation energy in a cell of twice the area, eV": 0.01}], "to_add_to_HSE06's_formation_energies_eV": {"with O from amorphous SiO₂ that is in equilibrium with the element Si": -4.29}, "charges_tried_and_not_held": {"r²SCAN": {"+2": "a hole lay in the stack's own filled states, wholly or in part", "−2": "the charge or a change of bonds went elsewhere in the stack"}}, "agreement_of_the_functionals": {"formation_energies_of_one_sign": "1 of 1"}, "run_times": ["r²SCAN relaxation in our DFT code, 7 runs (207 to 208 atoms): 33 to 327 s each on 16 vCPUs (AMD EPYC, Intel Xeon).", "search of the defect's forms with the learned potential PET-MAD, 2 runs (207 atoms): 432 to 456 s each on 16 vCPUs (AMD EPYC).", "r²SCAN single point with a search for lower states in our DFT code, 2 runs (207 to 208 atoms): 85 to 86 s each on 16 vCPUs (AMD EPYC).", "r²SCAN rough single points on the proposed forms in our DFT code, 3 runs (207 atoms): 41 to 97 s each on 16 vCPUs (Intel Xeon).", "relaxations with a learned potential, and not DFT, 2 runs (207 atoms): 5 to 10 s each on one shared H100.", "HSE06 relaxation in our DFT code (208 atoms): 219 s on 16 vCPUs (AMD EPYC).", "HSE06 single point with a search for lower states in our DFT code, 2 runs (207 to 208 atoms): 24 s each on one H200.", "HSE06 relaxation in our DFT code, 3 runs (207 to 416 atoms): 13 to 33 s each on one H200.", "HISS single point with a search for lower states in our DFT code, 2 runs (207 to 208 atoms): 39 to 54 s each on one H200.", "TASK single point with a search for lower states in our DFT code, 2 runs (207 to 208 atoms): 69 to 76 s each on 16 vCPUs (AMD EPYC)."]}